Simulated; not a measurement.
{"formula": "Li3Zn2SbO6", "space_group": "C2/m", "property": "band gap under pressure", "method": {"name": "r²SCAN, from cells of slightly less and more volume with the shape and atoms relaxed, at 0 K", "program": "dft", "known_error": "In our tests of r²SCAN on nine mostly stiff crystals without moments, the gap's dE/d ln V was on average 1.0 eV from the measured one and its dE/dP 7 meV per GPa, though a soft crystal's error per GPa can be many times that."}, "notes": ["The slopes leave out spin–orbit coupling, which can change them.", "The remaining notes are on the crystal's structure and ground state.", "The gap in r²SCAN is typically 20 to 30% too narrow, by our tests."], "values": {"gap_slope_with_pressure_meV_per_GPa": 36.0, "gap_slope_with_log_volume_eV": -4.02, "least_direct_gap_slope_with_log_volume_eV": -4.57, "hydrostatic_bulk_modulus_GPa": 112}, "structure": {"cell": {"a": 5.246, "b": 9.035, "c": 5.181, "beta": 110.21}, "sites": [["Li", "2a", 0, 0, 0], ["Li", "4g", 0, 0.329, 0], ["Zn", "4h", 0, 0.1664, 0.5], ["Sb", "2d", 0, 0.5, 0.5], ["O", "4i", 0.263, 0, 0.7284], ["O", "8j", 0.235, 0.3425, 0.7356]], "relaxed_in": "r²SCAN", "starting_structure": "a calculated one from the Materials Project"}, "ground_state": {"method": "r²SCAN", "program": "dft", "energy_above_hull_meV_per_atom": 13, "band_gap_eV": 3.38, "band_gap_with_spin_orbit_eV": 3.38, "magnetic_order": "none"}, "notes_on_the_results": {"notes": ["With 2% less and more volume (steps of 0.02 in ln V), and the shape and atoms relaxed, the pressure changes by +2.34 and −2.12 GPa, which is a bulk modulus of 112 GPa. Each 1% of volume changes a by 0.26%, b by 0.25% and c by 0.47%, and the angles too.", "The r²SCAN gap changes by +81 meV when squeezed and by −80 meV when stretched, so dE/d ln V is −4.02 eV and dE/dP is 36.0 meV per GPa.", "The least direct gap changes by +93 meV when squeezed and by −90 meV when stretched, so its dE/d ln V is −4.57 eV and its dE/dP is 41.0 meV per GPa."]}, "run_times": {"this_property": ["r²SCAN relaxation in a fixed cell, 7 runs (12 atoms, 7×7×7 k-mesh): from 7 s (1 step) to 17 s (5 steps) on 16 vCPUs (AMD EPYC), summing to 94 s.", "r²SCAN single point with band energies, 3 runs (12 atoms, 100 k-points, bands at 78 k-points): 11 to 12 s each on 4 vCPUs (AMD EPYC), summing to 35 s.", "Together these used 27 vCPU-minutes."]}}